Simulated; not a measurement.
{"formula": "Sc5TiC4", "space_group": "C2/m", "property": "Bader charges", "method": {"name": "r²SCAN, with Bader's analysis of the density", "program": "our DFT code", "known_error": "In our tests on over 100 crystals, our DFT code's and VASP's mean charges of an element differed by 0.01 e in the median, and by about 0.3 e at most, in perchlorates, where our DFT code's match a calculation with all the electrons."}, "notes": ["Sites are numbered by element in the order of the structure's list, and are given only where an element's atoms differ by 0.05 e or more.", "A Bader charge is not an oxidation state: in a salt it's usually smaller, and in an alloy it also counts how the atoms share the space.", "Our own script averages the atoms' charges, and gives any maximum of the density on a bond between two like atoms of a non-metal or metalloid to those atoms.", "Electrons between the atoms, as in an electride, count as an atom's unless the density has a maximum there.", "The remaining notes are on the crystal's structure and ground state.", "r²SCAN can give a metal moments that are too large, or that the real one lacks, and can choose the wrong order."], "caution": "Some of these results are doubtful; see the notes after them.", "structure": {"cell": {"a": 14.24, "b": 3.271, "c": 6.566, "beta": 102.77}, "sites": [["Sc", "2a", 0, 0, 0], ["Sc", "4i", 0.3339, 0, 0.6458], ["Sc", "4i", 0.3429, 0, 0.1927], ["Ti", "2c", 0, 0, 0.5], ["C", "4i", 0.1636, 0, 0.5845], ["C", "4i", 0.4984, 0, 0.7457]], "relaxed_in": "r²SCAN", "starting_structure": "a calculated one from the Alexandria database"}, "values": {"mean_charges_e": {"Sc": null, "Ti": 1.8, "C": -2.15}, "charges_of_unlike_sites_e": {"C1": -2.19, "C2": -2.1}, "mean_basin_volumes_Å3": {"Sc": 12.8, "Ti": 8.8, "C": 17.3}, "electrons_outside_the_atoms_per_formula_unit": null}, "ground_state": {"method": "r²SCAN", "program": "our DFT code", "energy_above_hull_meV_per_atom": 61, "magnetic_order": "ferromagnetic", "kind_of_order_is_decided_in_this_method": false}, "notes_on_the_results": {"notes": ["The density has maxima away from the nuclei, whose 0.61 electrons per formula unit belong to no atom.", "Some are so faint that a small change of the density could remove them. Sc has +1.48 e with them and about +1.36 without, so its charge is not settled.", "The basins leave out 5% of the cell, where the density is under 0.001 electrons per bohr³ or belongs to no atom."]}, "run_times": {"this_property": ["Our DFT code, r²SCAN single point with Bader charges (10 atoms, 648 k-points, spin-polarised): 60 s on 16 vCPUs (AMD EPYC)."]}}